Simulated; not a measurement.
{"formula": "HfGeSi", "space_group": "Cmcm", "property": "optical response and colour of a metal", "method": {"name": "r²SCAN", "program": "dft", "known_error": "In our tests on 21 metals, its reflectance near 633 nm missed the measured one by 4 percentage points in the median, but by 19 to 28 in copper, TiN and AuAl₂, and in an earlier test by 38 in VN."}, "notes": ["The spectrum is that of independent particles, without local fields or spin–orbit coupling. The free electrons' damping isn't calculated, but taken as 0.1 eV. The transitions between bands are smeared by 0.1 eV, and their lifetimes, which would smooth peaks and dips, are left out.", "A reflectance is a flat surface's at normal incidence, and the colour is that of its mirror reflection in daylight. They and ε are means over polarisations. The film is free-standing and has that mean ε, and the sunlight is AM1.5G. The sphere is far smaller than the wavelength, and a value for a range is a mean over photon energy. The dip is the lowest clear local minimum from 390 to 750 nm, and its place is only rough.", "The lowest plasmon is taken as the first energy at which ε₁ rises through zero with an ε₂ under 2, or under 5 if that zero is sharp. The strongest peak of energy loss can lie far higher. Over 8 eV ε₁ often grazes zero, so the plasmon can be many eV wide, and another zero could have counted. Its energy hasn't been tested against measurement."], "structure": {"cell": {"a": 3.71, "b": 14.933, "c": 3.69}, "sites": [["Hf", "4c", 0, 0.11, 0.25], ["Ge", "4c", 0, 0.4406, 0.25], ["Si", "4c", 0, 0.7497, 0.25]], "relaxed_in": "r²SCAN", "starting_structure": "a calculated one from the Alexandria database"}, "values": {"unscreened_plasma_energy_of_free_electrons_eV": 4.03, "least_unscreened_plasma_energy_over_polarisations_eV": 2.5, "polarisation_of_plasmon_and_onset": "along c", "lowest_plasmon_eV": 18.83, "interband_onset_eV": null, "reflectance_percent": {"450 nm": 53, "550 nm": 52, "633 nm": 53, "650 nm": 53}, "permittivity_at_633_nm": {"ε1": 10, "ε2": 23}, "dip_in_reflectance": {"wavelength_nm": 520, "reflectance_percent": 50}, "interband_ε2": {"0.5 eV": 23, "0.75 eV": 27, "1 eV": 29, "1.25 eV": 25, "1.5 eV": 22, "2 eV": 23, "3 eV": 22, "5 eV": 16}, "colour_CIELAB": {"L*": 77, "a*": 3, "b*": 0, "C*": 3}, "sunlight_absorbed_by_an_opaque_piece_percent": 46, "daylight_through_a_10_nm_film_percent": 20, "width_of_hyperbolic_range_eV": 0.0, "absorption_of_a_small_sphere_in_water_um2_per_um3": {"400 to 700 nm": 9.6, "700 to 1350 nm": 4.1}, "mean_interband_ε2_from_800_to_2500_nm": 26}, "ground_state": {"method": "r²SCAN", "program": "dft", "energy_above_hull_meV_per_atom": 61, "magnetic_order": "none"}, "notes_on_the_results": {"notes": ["The free electrons' plasma energy is 4.03 eV (4.5 along a, 2.5 along b and 4.7 along c). The plasmon is given for light polarised along c, where the crystal conducts best. That polarisation's ε₁ first rises through zero at 0.81 eV, but with an ε₂ of 26 that is too damped to count as a plasmon. The lowest zero that is sharp, or has little loss, is the plasmon at 18.83 eV.", "Up to 8 eV, the mean ε₂ of the transitions between bands has local peaks of 29 at 0.9 eV and 24 at 2.7 eV. For light polarised along c, the ε₂ of the transitions between bands is already over 1 at 0.3 eV, the lowest energy that is looked at, so no onset is given. A clear window, in which it stays under 1 just above the plasmon, is looked for only where the plasmon lies under 5 eV.", "At 633 nm, depending on the polarisation, it reflects 55% along a, 49% along b and 54% along c, a contrast of 6 points.", "The absorption of a small sphere of it in water has no strong, clear peak between 0.5 and 5 eV, but rises to 33 μm² per μm³ by 5 eV. The sphere's plasmon needs ε₁ near −3.5 and a small ε₂.", "From 3.15 eV to 4.16 eV, ε₁ is negative for one polarisation and positive for another, and that is the widest of several such stretches. But to count as hyperbolic it has to be larger in size than ε₂ in both, and no such range is 0.05 eV wide. Within that stretch it comes nearest at 3.89 eV, where ε is 2.4 + 19i along a, −2.5 + 19i along b and 0.24 + 23i along c."]}, "run_times": {"this_property": ["r²SCAN single point with independent-particle optics (6 atoms, 540 k-points, 87 bands, k·p interpolation between the k-points): 67 s on 4 vCPUs (AMD EPYC)."]}}